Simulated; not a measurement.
{"material": "Hf0.5Zr0.5O2 with Sc on 6.25% of the cation sites and H on 3.12% of the anion sites, stress-free", "series": ["Hf0.5Zr0.5O2 with 2 Sc on cation sites and 2 X on anion sites, in a cell of 32 formula units, stress-free: the element X changes", "Hf0.5Zr0.5O2 with 2 X on cation sites and 2 H on anion sites, in a cell of 32 formula units, stress-free: the element X changes", "Hf0.5Zr0.5O2 with n Sc on cation sites and n H on anion sites, in a cell of 32 formula units, stress-free: the number n changes", "Fluorite oxides with 2 Sc on cation sites and 2 H on anion sites, in a cell of 32 formula units, stress-free: the host changes"], "method": "Plane-wave PAW DFT in our DFT code, with static nuclei, in a neutral periodic cell of 32 formula units, Hf15Zr15Sc2O62H2. Structures were searched with the learned potential PET-MAD, which also proposed the steps, and relaxed on r²SCAN+rVV10's forces at the k-point (¼, ¼, ¼). Values in r²SCAN, PBEsol and LDA are each relaxed again in that functional, on its own lattice, and HSE06's are single points on the r²SCAN+rVV10 structures. Energies, gaps and charges are taken on four k-points that include Γ, after a search for lower electronic states, which also tries spin in the main method, and in the others if the gap is narrow. A gap is between the last filled and the first empty level there, a defect's included. The smooth cutoff is centred at 570 eV, or 510 eV in HSE06. The cell's edges are free and its angles held, but for the monoclinic phase's own. The polar phase's long axis is a, its polar and spacer layers alternate along b, and its polar axis is c. Space groups are those of the pure oxides. Each phase was tested for a plateau by relaxing its atoms further, towards 0.001 eV/Å, and then its cell if they moved, and any fall of over 0.5 meV per formula unit was kept. The cations are in one fixed quasi-random arrangement. Coordinations are Hoppe's effective ones, with their weighted bond lengths. PET-MAD tried each compensating vacancy or guest anion on each site in turn, separately in each stress-free phase. The search for the tetragonal phase leans against forms in which Hf and Zr lose their eighth bond, and of two searches for a sevenfold phase, one that keeps it whole is preferred to one that half collapses. Two cells' levels are lined up by the mean electrostatic potential at their O atoms. There is no vibrational, surface or interface energy.", "known_errors": ["The checks against measurements give mean differences, for r²SCAN+rVV10 unless another method is named. Our marks were set beforehand. A value's is in brackets, and changes between compositions or stresses have to be within 50% of their size, with 80% going the right way.", "The polar phase's lattice constants, against measured ones of HfO2 with Ce, Y or Zr and of ZrO2: 0.6% off on 16 values (mark 1%). This met our marks.", "The HSE06 gap, against a film of Hf0.5Zr0.5O2: 6% too high on 1 value (mark 10%). This met our marks.", "The tetragonal phase's energy over the monoclinic's at 0 K, against the heats of that change in hot HfO2 and ZrO2: 28% too high on 2 values (mark 30%); the change is 98% off. This missed our marks.", "Whether the dopants with which one lab found a high remanent polarisation (Y, La, Sr, Ba, Nd, Sm and Er) favour polar over monoclinic HfO2, at 6.25%, more than those with a low one (Al, Ga, In, Mg, Co and Ni): 42 of 42 pairs go the right way. This met our marks. The order within either group wasn't tested.", "Which way HfO2's phases move with more Y, Sr, Ba, Mg or Ce, against experiment: 5 of 6 go the right way. This met our marks. The wrong one is Mg's.", "Other dopants weren't checked, nor the effects of vacancies or strain.", "VASP's r²SCAN+rVV10 differs by 6% on 23 energies (of 36 meV per formula unit on average).", "In undoped crystals, on 33 energies (of 47 meV per formula unit on average), the differences from the RPA are 6% for r²SCAN+rVV10, 33% for r²SCAN, 13% for PBEsol, 35% for LDA and 50% for HSE06.", "A doped cell's stress-free phases are searched twice, the second time harder. So a lower form may remain.", "Another quasi-random arrangement of the dopants changed 84 energies between phases by 24% on average, and 28 meV per formula unit at most."], "doubts": ["Some of these results are doubtful; see the notes after them."], "energy_over_the_polar_phase_meV_per_formula_unit": {"monoclinic (P2₁/c)": {"r²SCAN+rVV10": -43.4, "r²SCAN": -60.0, "PBEsol": -60.1, "LDA": -48.2, "HSE06": -71.1, "methods_agree_on_the_sign": "yes"}, "antipolar orthorhombic (Pbca)": {"r²SCAN+rVV10": -12.6, "r²SCAN": -9.2, "PBEsol": -10.0, "LDA": -11.6, "HSE06": -6.8, "methods_agree_on_the_sign": "yes"}, "tetragonal (P4₂/nmc)": {"r²SCAN+rVV10": 49.2, "r²SCAN": 52.1, "PBEsol": 45.9, "LDA": 34.2, "HSE06": 50.7, "methods_agree_on_the_sign": "yes"}, "non-polar orthorhombic (Pbcn)": {"r²SCAN+rVV10": 101.8, "r²SCAN": 61.7, "PBEsol": 99.5, "HSE06": 36.5, "methods_agree_on_the_sign": "yes among these, but there is no value in LDA"}}, "lowest_of_these": {"r²SCAN+rVV10": "monoclinic", "r²SCAN": "monoclinic", "PBEsol": "monoclinic", "LDA": "monoclinic", "HSE06": "monoclinic"}, "r²SCAN+rVV10_over_the_polar_phase_in_two_other_quasi_random_arrangements_searched_once_meV_per_formula_unit": [{"monoclinic": -42.3, "antipolar": -11.6, "tetragonal": 45.4, "Pbcn": 95.0}, {"monoclinic": -44.8, "antipolar": -13.8, "tetragonal": 44.3, "Pbcn": 97.9}], "changes": {"from": "Hf0.5Zr0.5O2, stress-free", "the monoclinic (P2₁/c) phase's energy over the polar phase's, in meV per formula unit": {"r²SCAN+rVV10": -4.5, "r²SCAN": -4.3, "PBEsol": -3.7, "LDA": -4.0, "HSE06": -5.5, "methods_agree_on_the_sign": "yes"}, "the antipolar orthorhombic (Pbca) phase's energy over the polar phase's, in meV per formula unit": {"r²SCAN+rVV10": 4.2, "r²SCAN": 3.8, "PBEsol": 4.0, "LDA": 4.3, "HSE06": 3.7, "methods_agree_on_the_sign": "yes"}, "the tetragonal (P4₂/nmc) phase's energy over the polar phase's, in meV per formula unit": {"r²SCAN+rVV10": -4.7, "r²SCAN": -4.3, "PBEsol": -4.6, "LDA": -5.0, "HSE06": -3.5, "methods_agree_on_the_sign": "yes"}, "the non-polar orthorhombic (Pbcn) phase's energy over the polar phase's, in meV per formula unit": {"r²SCAN+rVV10": 13.5, "r²SCAN": 15.2, "PBEsol": 14.0, "HSE06": 17.0, "methods_agree_on_the_sign": "yes among these, but there is no value in LDA"}, "the polar phase's gap, in eV": {"r²SCAN+rVV10": -0.06, "r²SCAN": -0.06, "PBEsol": -0.06, "LDA": -0.08, "HSE06": -0.11, "methods_agree_on_the_sign": "yes"}, "the polar phase's last filled and first empty levels, in eV": {"HSE06": [0.05, -0.06]}}, "phases": {"polar orthorhombic (Pca2₁)": {"search": "PET-MAD relaxed 171 starts, of which 171 kept this phase, and r²SCAN+rVV10 refined 17.", "r²SCAN+rVV10": {"a_b_c_A": [5.24, 5.035, 5.066], "volume_per_cation_site_A3": 33.42, "by_element": {"Sc": {"coordination": 6.9, "bond_A": 2.152, "bader_charge_e": 2.11}, "Hf": {"coordination": 6.8, "bond_A": 2.13, "bader_charge_e": 2.72}, "Zr": {"coordination": 6.7, "bond_A": 2.143, "bader_charge_e": 2.69}, "O": {"coordination": 3.4, "bond_A": 2.135, "bader_charge_e": -1.36}, "H": {"coordination": 3.0, "bond_A": 2.183, "bader_charge_e": -0.65}}, "mean_anion_shifts_from_fluorite_A": {"tetragonal_along_a": 0.349, "polar_along_c": 0.282, "antipolar_along_c": 0.281}, "rms_shift_from_the_pure_phase_A": 0.05}, "r²SCAN": {"a_b_c_A": [5.255, 5.047, 5.081]}, "PBEsol": {"a_b_c_A": [5.231, 5.031, 5.059]}, "LDA": {"a_b_c_A": [5.186, 4.993, 5.017]}, "gap_eV": {"r²SCAN+rVV10": 4.52, "r²SCAN": 4.52, "PBEsol": 3.97, "LDA": 3.97, "HSE06": 5.61}, "lowest_sites_found": [{"what": "H", "bonded_sites": ["Hf", "Sc", "Zr"], "nearest_dopant_A": 2.0}, {"what": "H", "bonded_sites": ["Hf", "Sc", "Zr"], "nearest_dopant_A": 2.0}]}, "monoclinic (P2₁/c)": {"search": "PET-MAD relaxed 171 starts, of which 171 kept this phase, and r²SCAN+rVV10 refined 13.", "r²SCAN+rVV10": {"a_b_c_A": [5.283, 5.116, 5.189], "angles_deg": [90.0, 90.0, 99.4], "volume_per_cation_site_A3": 34.59, "by_element": {"Sc": {"coordination": 6.8, "bond_A": 2.146, "bader_charge_e": 2.11}, "Hf": {"coordination": 6.8, "bond_A": 2.125, "bader_charge_e": 2.71}, "Zr": {"coordination": 6.7, "bond_A": 2.136, "bader_charge_e": 2.68}, "O": {"coordination": 3.5, "bond_A": 2.132, "bader_charge_e": -1.35}, "H": {"coordination": 2.9, "bond_A": 2.136, "bader_charge_e": -0.63}}}, "r²SCAN": {"a_b_c_A": [5.311, 5.137, 5.187], "angles_deg": [90.0, 90.0, 99.6]}, "PBEsol": {"a_b_c_A": [5.283, 5.116, 5.178], "angles_deg": [90.0, 90.0, 99.8]}, "LDA": {"a_b_c_A": [5.232, 5.072, 5.143], "angles_deg": [90.0, 90.0, 99.7]}, "gap_eV": {"r²SCAN+rVV10": 4.37, "r²SCAN": 4.38, "PBEsol": 3.82, "LDA": 3.81, "HSE06": 5.47}, "last_filled_and_first_empty_levels'_shifts_from_the_polar_phase_eV": {"HSE06": [-0.07, -0.21]}, "lowest_sites_found": [{"what": "H", "bonded_sites": ["Hf", "Sc", "Zr"], "nearest_dopant_A": 2.0}, {"what": "H", "bonded_sites": ["Hf", "Sc", "Zr"], "nearest_dopant_A": 2.0}]}, "antipolar orthorhombic (Pbca)": {"search": "PET-MAD relaxed 171 starts, of which 171 kept this phase, and r²SCAN+rVV10 refined 16.", "r²SCAN+rVV10": {"a_b_c_A": [5.23, 5.009, 5.069], "volume_per_cation_site_A3": 33.2, "by_element": {"Sc": {"coordination": 6.8, "bond_A": 2.152, "bader_charge_e": 2.11}, "Hf": {"coordination": 6.9, "bond_A": 2.133, "bader_charge_e": 2.73}, "Zr": {"coordination": 6.8, "bond_A": 2.144, "bader_charge_e": 2.68}, "O": {"coordination": 3.5, "bond_A": 2.136, "bader_charge_e": -1.35}, "H": {"coordination": 2.9, "bond_A": 2.181, "bader_charge_e": -0.65}}}, "r²SCAN": {"a_b_c_A": [5.24, 5.023, 5.083]}, "PBEsol": {"a_b_c_A": [5.223, 5.003, 5.061]}, "LDA": {"a_b_c_A": [5.183, 4.964, 5.019]}, "gap_eV": {"r²SCAN+rVV10": 4.46, "r²SCAN": 4.45, "PBEsol": 3.91, "LDA": 3.9, "HSE06": 5.54}, "last_filled_and_first_empty_levels'_shifts_from_the_polar_phase_eV": {"HSE06": [-0.07, -0.15]}, "lowest_sites_found": [{"what": "H", "bonded_sites": ["Sc", "Zr", "Zr"], "nearest_dopant_A": 2.1}, {"what": "H", "bonded_sites": ["Hf", "Sc", "Zr"], "nearest_dopant_A": 2.0}]}, "tetragonal (P4₂/nmc)": {"search": "PET-MAD relaxed 171 starts, of which 171 kept this phase, and r²SCAN+rVV10 refined 18.", "r²SCAN+rVV10": {"a_b_c_A": [5.176, 5.058, 5.058], "volume_per_cation_site_A3": 33.11, "by_element": {"Sc": {"coordination": 6.5, "bond_A": 2.144, "bader_charge_e": 2.12}, "Hf": {"coordination": 6.5, "bond_A": 2.135, "bader_charge_e": 2.73}, "Zr": {"coordination": 6.8, "bond_A": 2.153, "bader_charge_e": 2.69}, "O": {"coordination": 3.4, "bond_A": 2.145, "bader_charge_e": -1.36}, "H": {"coordination": 2.5, "bond_A": 2.098, "bader_charge_e": -0.62}}, "rms_shift_from_the_pure_phase_A": 0.08, "share_of_Hf_and_Zr_with_eight_bonds_of_those_that_vacancies_allow": 1}, "r²SCAN": {"a_b_c_A": [5.205, 5.072, 5.072]}, "PBEsol": {"a_b_c_A": [5.159, 5.051, 5.051]}, "LDA": {"a_b_c_A": [5.093, 5.01, 5.011]}, "gap_eV": {"r²SCAN+rVV10": 4.36, "r²SCAN": 4.39, "PBEsol": 3.8, "LDA": 3.75, "HSE06": 5.38}, "last_filled_and_first_empty_levels'_shifts_from_the_polar_phase_eV": {"HSE06": [0.04, -0.2]}, "lowest_sites_found": [{"what": "H", "bonded_sites": ["Hf", "Sc", "Zr", "Zr"], "nearest_dopant_A": 2.1}, {"what": "H", "bonded_sites": ["Sc", "Zr", "Zr", "Zr"], "nearest_dopant_A": 2.4}]}, "non-polar orthorhombic (Pbcn)": {"search": "PET-MAD relaxed 171 starts, of which 171 kept this phase, and r²SCAN+rVV10 refined 18.", "r²SCAN+rVV10": {"a_b_c_A": [5.667, 4.958, 5.197], "volume_per_cation_site_A3": 36.51, "by_element": {"Sc": {"coordination": 5.9, "bond_A": 2.098, "bader_charge_e": 2.12}, "Hf": {"coordination": 5.8, "bond_A": 2.078, "bader_charge_e": 2.73}, "Zr": {"coordination": 5.8, "bond_A": 2.093, "bader_charge_e": 2.7}, "O": {"coordination": 2.9, "bond_A": 2.084, "bader_charge_e": -1.36}, "H": {"coordination": 3.0, "bond_A": 2.184, "bader_charge_e": -0.67}}}, "r²SCAN": {"a_b_c_A": [5.717, 4.949, 5.224]}, "PBEsol": {"a_b_c_A": [5.673, 4.951, 5.193]}, "gap_eV": {"r²SCAN+rVV10": 4.88, "r²SCAN": 4.85, "PBEsol": 4.3, "HSE06": 5.96}, "last_filled_and_first_empty_levels'_shifts_from_the_polar_phase_eV": {"HSE06": [-0.28, 0.07]}, "lowest_sites_found": [{"what": "H", "bonded_sites": ["Hf", "Sc", "Zr"], "nearest_dopant_A": 2.0}, {"what": "H", "bonded_sites": ["Hf", "Sc", "Zr"], "nearest_dopant_A": 2.0}]}}, "r²SCAN+rVV10_structure_of_the_polar_phase": {"cell_A": [[10.48, 0.0, 0.0], [0.0, 10.071, 0.0], [0.0, 0.0, 10.132]], "fractional_positions": {"Sc": "0.0207 0.0164 0.0054; 0.2299 0.5174 0.2548", "Hf": "0.0158 0.0096 0.4987; 0.9836 0.2395 0.7499; 0.0181 0.5076 0.4983; 0.9855 0.7422 0.2497; 0.2652 0.2424 0.5003; 0.2667 0.7406 0.4983; 0.4888 0.2397 0.2537; 0.4848 0.2403 0.7499; 0.5127 0.5083 0.0002; 0.5148 0.5097 0.4987; 0.4818 0.7392 0.2495; 0.7355 0.0101 0.7501; 0.7682 0.2398 0.9989; 0.7666 0.2415 0.5006; 0.7605 0.7385 0.0027", "Zr": "0.9857 0.2432 0.2491; 0.0170 0.5086 0.0027; 0.9856 0.7383 0.7444; 0.2329 0.0082 0.2505; 0.2314 0.0072 0.7498; 0.2637 0.2388 0.9937; 0.2341 0.5073 0.7489; 0.2634 0.7414 0.0001; 0.5164 0.0087 0.0014; 0.5154 0.0083 0.5001; 0.4839 0.7415 0.7495; 0.7378 0.0087 0.2481; 0.7340 0.5079 0.2508; 0.7337 0.5071 0.7514; 0.7657 0.7418 0.5000", "O": "0.1366 0.1470 0.1258; 0.1168 0.1460 0.3763; 0.1316 0.1450 0.6243; 0.1193 0.1499 0.8738; 0.0721 0.4091 0.1789; 0.1825 0.4097 0.4333; 0.0646 0.4102 0.6809; 0.1862 0.4129 0.9329; 0.1293 0.6507 0.1255; 0.1173 0.6469 0.3759; 0.1331 0.6451 0.6237; 0.1135 0.6446 0.8747; 0.0659 0.9122 0.1849; 0.1842 0.9117 0.4337; 0.0628 0.9111 0.6797; 0.1768 0.9077 0.9278; 0.3853 0.1159 0.1254; 0.3667 0.1087 0.3744; 0.3837 0.1069 0.6248; 0.3676 0.1036 0.8743; 0.4313 0.3418 0.4272; 0.3159 0.3377 0.6818; 0.4330 0.3393 0.9311; 0.3826 0.6051 0.1244; 0.3683 0.6076 0.3755; 0.3826 0.6049 0.6239; 0.3657 0.6057 0.8747; 0.3187 0.8424 0.1791; 0.4332 0.8407 0.4291; 0.3154 0.8391 0.6790; 0.4337 0.8412 0.9305; 0.6355 0.1463 0.1261; 0.6178 0.1462 0.3756; 0.6337 0.1461 0.6260; 0.6176 0.1445 0.8757; 0.5596 0.4104 0.1814; 0.6814 0.4095 0.4310; 0.5643 0.4100 0.6804; 0.6830 0.4107 0.9333; 0.6317 0.6444 0.1256; 0.6160 0.6457 0.3753; 0.6330 0.6432 0.6257; 0.6142 0.6442 0.8774; 0.5672 0.9099 0.1816; 0.6852 0.9117 0.4317; 0.5671 0.9114 0.6819; 0.6892 0.9100 0.9314; 0.8840 0.1093 0.1249; 0.8672 0.1062 0.3762; 0.8826 0.1046 0.6242; 0.8675 0.1054 0.8736; 0.8163 0.3423 0.1781; 0.9310 0.3416 0.4304; 0.8152 0.3382 0.6807; 0.9325 0.3422 0.9275; 0.8820 0.6070 0.1248; 0.8676 0.6058 0.3746; 0.8840 0.6033 0.6242; 0.8646 0.6160 0.8757; 0.8185 0.8402 0.1755; 0.9337 0.8405 0.4306; 0.8165 0.8391 0.6848", "H": "0.3184 0.3396 0.1794; 0.9315 0.8392 0.9298"}}, "notes_on_the_results": {"doubts": ["In LDA, the Pbcn phase relaxed to a structure nearer to the tetragonal phase. It ended 0.07 Å rms from the pure tetragonal phase, with 0 atoms over 0.7 Å from its sites, and 4% of the way to the polar phase."]}, "run_times": ["one phase's search with PET-MAD, and its r²SCAN+rVV10 relaxations in our DFT code, 20 runs (96 atoms): 783 to 2,665 s each on 8 vCPUs (AMD EPYC, AMD EPYC 9755, Intel Xeon).", "tighter r²SCAN+rVV10 relaxations of the phases in our DFT code, 15 runs (96 atoms): 55 to 101 s each on 8 vCPUs (AMD EPYC 9755).", "r²SCAN+rVV10 single points in our DFT code, with a search for lower electronic states and Bader charges (96 atoms): 2,033 s on 8 vCPUs (AMD EPYC 9755).", "the phases, bands and saddle relaxed again in r²SCAN, in our DFT code, with steps from PET-MAD (96 atoms): 2,211 s on 8 vCPUs (AMD EPYC 9755).", "tighter r²SCAN relaxations of the phases in our DFT code (96 atoms): 342 s on 8 vCPUs (AMD EPYC 9755).", "r²SCAN single points in our DFT code, with a search for lower electronic states (96 atoms): 1,134 s on 8 vCPUs (AMD EPYC 9755).", "the phases, bands and saddle relaxed again in PBEsol, in our DFT code, with steps from PET-MAD (96 atoms): 1,116 s on 8 vCPUs (AMD EPYC 9755).", "tighter PBEsol relaxations of the phases in our DFT code (96 atoms): 234 s on 8 vCPUs (AMD EPYC 9755).", "PBEsol single points in our DFT code, with a search for lower electronic states (96 atoms): 212 s on 8 vCPUs (AMD EPYC 9755).", "the phases, bands and saddle relaxed again in LDA, in our DFT code, with steps from PET-MAD (96 atoms): 1,999 s on 8 vCPUs (AMD EPYC 9755).", "tighter LDA relaxations of the phases in our DFT code (96 atoms): 144 s on 8 vCPUs (AMD EPYC 9755).", "LDA single points in our DFT code, with a search for lower electronic states (96 atoms): 160 s on 8 vCPUs (AMD EPYC 9755).", "HSE06 single points in our DFT code, with a search for lower electronic states, 2 runs (96 atoms): 75 to 81 s each on one H100.", "r²SCAN+rVV10 single points in our DFT code, with a search for lower electronic states, 3 runs (96 atoms): 248 to 375 s each on 8 vCPUs (AMD EPYC 9755)."]}